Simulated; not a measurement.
{"formula": "ZnGeO3", "space_group": "R3c", "property": "point defect", "of": {"defect": "Sb on Ge's site"}, "method": {"name": "HSE06 supercell at one k-point, with the atoms held where r²SCAN left them after a search in PBEsol, and corrected for its size", "program": "VASP 6.6.1, with our DFT code for the band gap and the permittivities, and pydefect 0.10.1 for the correction"}, "notes": ["Charges from +1 to −1 were calculated, in a supercell of 80 atoms whose images lie 10.0 Å apart. There, at one mean-value k-point, away from Γ, VASP relaxed eleven defect structures with PBEsol, and then, with r²SCAN, the best at each charge that the defect held. A relaxation stops, often at its first step in the second functional, once it is predicted to gain under 4 meV more in the first or 8 meV in the second, and that gain is counted. One that runs out of steps may have up to 50 meV left. The size correction (after Kumagai and Oba) uses a static permittivity of 14 to 26 by axis.", "Only the nearest neighbours are listed, so longer bonds may be left out.", "The remaining notes are on the crystal's structure and ground state.", "The gap of an oxide of Zn, Cd, In or tetravalent Sn in r²SCAN is often half the real one."], "caution": "Some of these results are doubtful; see the notes after them.", "values": {"host_band_gap_eV": 3.68, "stable_charges": [1, 0], "transition_levels": [{"charges": "+1/0", "above_valence_band_eV": 3.67, "below_conduction_band_eV": 0.01, "kind": "shallow donor"}]}, "structure": {"cell": {"a": 5.016, "c": 13.051}, "sites": [["Zn", "6a", 0, 0, 0], ["Ge", "6a", 0, 0, 0.2238], ["O", "18b", 0.0542, 0.345, 0.2967]], "relaxed_in": "r²SCAN", "starting_structure": "a calculated one from the Open Quantum Materials Database"}, "ground_state": {"method": "r²SCAN", "program": "our DFT code", "energy_above_hull_meV_per_atom": 81, "magnetic_order": "none"}, "notes_on_the_results": {"notes": ["VASP then ran HSE06 on two of the defect's structures and on the perfect cell, with the atoms held. Those are the states that were stable in r²SCAN or might become so, and the hybrid hasn't tested any other charge. The valence-band top is the perfect cell's highest level, moved by r²SCAN's step from its k-point to the true top, and the gap of 3.7 eV is HSE06's by our DFT code.", "As the Fermi level rises through the gap, the defect's charge goes from +1 to 0. (+1/0) is shallow: no deeper state of its electron was found, and a hydrogen-like model with a calculated band mass of 0.26 free-electron masses binds it by roughly 0.012 eV. No negative state was found to be stable in the gap.", "Counting from the valence-band top, the study from r²SCAN's energies, in the same gap, has (+1/0) shallow, about 0.012 eV from the conduction-band bottom by a hydrogen-like model.", "At a charge of +1, it has 6 O at 1.95 to 1.99 Å, where Ge had 6 O at 1.87 to 1.95 Å.", "In HSE06 some of the charge is in a band at a charge of 0, so that state is left out.", "At a charge of −1 the extra electrons spread widely from each of the search's usual starting structures that settled in PBEsol, whose conduction band lies too low. So four distorted starting structures were relaxed again at a k-point where that band lies 0.81 eV higher. The lowest structure that kept those electrons localised was relaxed in r²SCAN at the usual k-point, and kept them there too.", "These further numbers aren't settled. A state at a charge of 0 isn't counted, since some of the charge is in a band. If it is counted, then by HSE06's own states, at +1 and 0, (+1/0) lies 0.57 eV inside the conduction band. The energy of so spread an electron depends on the cell. At its one k-point, the perfect crystal's lowest empty level lies 0.94 eV above the conduction-band bottom, and the electron gains up to 0.17 eV by exchange with itself.", "A shallow level's depth isn't the hybrid's own, since the model takes its mass and permittivity from the study in r²SCAN. HSE06 often makes so wide a gap too narrow, by a few tenths of an eV or, in the widest, by over 2 eV, so levels may lie further from one edge or both than is given, and one just inside the true gap may be missed.", "The remaining notes are on the crystal's structure and ground state.", "Another structure of this formula, one from the Materials Project in space group R-3, lies 65 meV per atom below the crystal."], "on_the_method": {"known_error": "Twenty donors' levels were 0.13 eV from measured ones on average, but the eight deeper than 0.1 eV were 0.3 off and the worst 1.2."}}, "run_times": {"this_property": ["Our DFT code, r²SCAN single point (10 atoms, 98 k-points): 5 s on 4 vCPUs (Intel Xeon 6975P-C).", "Our DFT code, HSE06 single point (10 atoms, 98 k-points): 15 s on 16 vCPUs (AMD EPYC).", "Our DFT code, r²SCAN single point with band energies (10 atoms, 6×6×6 k-mesh, bands at 4 k-points): 7 s on 4 vCPUs (AMD EPYC).", "Our DFT code, r²SCAN DFPT Γ-point phonons, permittivity and Born charges with their ground state (10 atoms, 162 k-points, further k-points of its own for the field's response): 2.2 min on 4 vCPUs (AMD EPYC 7R43).", "pydefect, finite-size charge corrections, 16 runs: 2 to 3 s each on 4 vCPUs, summing to 34 s.", "Its runs, timed or not, include those on the perfect crystal, and the semilocal search for the defect's structures."]}}